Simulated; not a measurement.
{"formula": "MgNiPdZn", "space_group": "F-43m", "property": "orbital make-up of the electronic states", "method": {"name": "r²SCAN, with Löwdin's projections of the states", "program": "our DFT code", "known_error": "In our tests on 61 crystals, our DFT code and VASP agreed within 0.05 eV on a centre and 1 point on a share nine times in ten, but another choice of orbitals often changes a share by 10 to 60% of itself, and typically moves a centre by 0.1 eV, or by 0.3 for an early metal's d and 0.7 for a metal's p."}, "notes": ["Our DFT code projects the states on free atoms' orbitals, made orthogonal by Löwdin's method, and our own script averages over energy, so counts and shares are approximate.", "A shell's centre is the mean energy of the middle 80% of its filled states, over all its element's atoms, and its marks are the means around their 10% and 90% points. Its count includes its share of the bonds, so a formally empty shell has one too.", "In our tests against measurement (in arXiv:1505.05245 and arXiv:2007.11150), r²SCAN put the d states of Zn and Cd 1.6 to 3.2 eV too high.", "Energies are from the Fermi level, and states are counted down to −12 eV, or −17 for Zn 3d. A shell may have gaps between its marks, so its centre is a mean and needn't be a level. Weight in a distant band can pull a mark far out, and the centre too.", "Densities of states are of both spins, and are converged to about 5%, except beside narrow peaks and in dips. Those at the Fermi level are averaged over about 0.1 eV, so beside a steep edge they take in its tail."], "caution": "Some of these results are doubtful; see the notes after them.", "structure": {"cell": {"a": 6.019}, "sites": [["Mg", "4a", 0, 0, 0], ["Ni", "4c", 0.25, 0.25, 0.25], ["Pd", "4d", 0.75, 0.75, 0.75], ["Zn", "4b", 0.5, 0.5, 0.5]], "relaxed_in": "r²SCAN", "starting_structure": "a calculated one from the Open Quantum Materials Database"}, "values": {"filled_shells": {"Ni 3d": {"electrons_per_atom": 9.1, "centre_eV": -1.63, "lower_mark_eV": -2.9, "upper_mark_eV": -1.0}, "Pd 4d": {"electrons_per_atom": 9.6, "centre_eV": -3.62, "lower_mark_eV": -5.1, "upper_mark_eV": -2.2}, "Zn 3d": {"electrons_per_atom": 10.0, "centre_eV": -7.35, "lower_mark_eV": -7.5, "upper_mark_eV": -6.9}}, "states_at_the_fermi_level_per_eV_per_atom": 0.45, "mean_states_per_eV_per_atom_in_ranges_from_the_fermi_level": {"−1.5 to 0 eV": 0.84, "−0.3 to 0 eV": 0.37, "0 to 0.3 eV": 0.47, "0 to 1.5 eV": 0.35}, "shares_at_the_fermi_level_percent": {"Ni 3d": 37, "Pd 4d": 13, "the rest": 50}, "states_at_the_fermi_level_per_eV_per_atom_of_its_element": {"Ni 3d": 0.66, "Pd 4d": 0.24, "Zn 3d": 0.007}}, "ground_state": {"method": "r²SCAN", "program": "our DFT code", "energy_above_hull_meV_per_atom": 101, "magnetic_order": "ferromagnetic", "kind_of_order_is_decided_in_this_method": false}, "notes_on_the_results": {"notes": ["Within 1.5 eV of the Fermi level the density of states, per eV and atom and averaged over about 0.1 eV, is highest (2.97) at the lower end of that range. Within 1.5 eV of the Fermi level it is lowest (0.21) at −0.50 eV.", "The rest of the states lies in shells that aren't named, such as most elements' outer s, or in no orbital, as between the atoms. At the Fermi level it is so large that the named shells are a poor description. Most metals' empty p shells aren't projected on, so their neighbours' counts and shares take in part of that weight.", "The remaining notes are on the crystal's structure and ground state.", "The magnetic order is undecided, since the lowest states are too close to rank with confidence. DFT often gives a metal weak moments that the real one lacks, so this one's may not be real."]}, "run_times": {"this_property": ["Our DFT code, r²SCAN single point with density of states (4 atoms, 10×10×10 k-mesh, 19×19×19 k-mesh for the density of states, spin-polarised): 38 s on 4 vCPUs (AMD EPYC)."]}}